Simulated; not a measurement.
{"formula": "Sc2S3", "space_group": "R-3", "property": "band gap", "method": {"name": "HSE06, without phonons or spin–orbit coupling, but for the values that name the coupling", "program": "dft", "known_error": "In our tests on 150 semiconductors to which it gave 1 to 4 eV, HSE06 missed the measured gap by 0.3 eV on average, and was up to about 1 eV too narrow in ionic ones."}, "notes": ["Coordinates of k are in the reciprocal axes of the conventional cell."], "caution": "The crystal's structure or ground state is in some doubt; see the notes after the results.", "values": {"band_gap_eV": 2.44, "gap_type": "indirect", "valence_top_at": "Γ", "conduction_bottom_at": "zone-boundary point k = (0, 0.5, 1)", "least_direct_gap_eV": 2.83, "least_direct_gap_at": "Γ", "band_gap_with_spin_orbit_eV": 2.4}, "measured": ["Measured on Sc2S3 (Fddd): band gap 2.53 eV (powder, diffuse reflection spectroscopy).", "Measured on Sc2S3 (Fddd): band gap 2.78 eV.", "Measured on Sc2S3 (Fddd): band gap 2.8 eV."], "structure": {"cell": {"a": 6.425, "c": 18.255}, "sites": [["Sc", "3a", 0, 0, 0], ["Sc", "3b", 0, 0, 0.5], ["Sc", "6c", 0, 0, 0.1816], ["S", "18f", 0.0121, 0.3202, 0.0884]], "relaxed_in": "r²SCAN", "starting_structure": "a calculated one from the Alexandria database"}, "ground_state": {"method": "r²SCAN", "program": "dft", "energy_above_hull_meV_per_atom": 22, "band_gap_eV": 1.79, "magnetic_order": "none"}, "notes_on_the_results": {"notes": ["The gap with spin–orbit coupling is HSE06's, less the 0.04 eV that the coupling takes from the gap in r²SCAN on this structure.", "The remaining notes are on the crystal's structure and ground state.", "The crystal lies 22 meV per atom above another structure of this formula, one from the Materials Project in space group Fddd."]}, "run_times": {"this_property": ["HSE06 single point with band energies (10 atoms, 50 k-points, bands at 3 k-points): 17 s on 16 vCPUs (AMD EPYC).", "r²SCAN+SOC single point with band energies (10 atoms, 50 k-points, with a search for the band edges over many further k-points): 9 s on 16 vCPUs (AMD EPYC).", "Together these used 6.9 vCPU-minutes.", "Of these, the runs added for a study of the band edges with spin–orbit coupling (methods run: r²SCAN+SOC) used 2.4 vCPU-minutes.", "A calculation may also rest on runs that weren't added for it."]}}